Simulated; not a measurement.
{"formula": "CaBi2SnO8", "space_group": "Cmmm", "property": "band gap", "method": {"name": "HSE06, without phonons or spin–orbit coupling, but for the values that name the coupling", "program": "dft", "known_error": "In our tests on 31 oxides and halides of Zn, Cd, Ga, In, Ge, Sn or Sb, HSE06's gap was nearly always narrower than the measured one, by 0.55 eV on average."}, "notes": ["The change that spin–orbit coupling makes to the gap is from HSE06 made self-consistent with it.", "The remaining notes are on the crystal's structure and ground state.", "The ground state's two gaps alone don't show whether spin–orbit coupling has inverted the bands."], "values": {"band_gap_eV": 1.0, "gap_type": "direct", "valence_top_at": "Γ", "conduction_bottom_at": "Γ", "least_direct_gap_eV": 1.0, "band_gap_with_spin_orbit_eV": 1.05, "least_direct_gap_with_spin_orbit_eV": 1.05}, "structure": {"cell": {"a": 6.79, "b": 7.122, "c": 6.729}, "sites": [["Ca", "2a", 0, 0, 0], ["Bi", "4l", 0, 0.5, 0.2515], ["Sn", "2d", 0, 0, 0.5], ["O", "4i", 0, 0.3181, 0], ["O", "4j", 0, 0.3016, 0.5], ["O", "8o", 0.1976, 0, 0.2716]], "relaxed_in": "r²SCAN", "starting_structure": "a calculated one from the Alexandria database"}, "ground_state": {"method": "r²SCAN", "program": "dft", "energy_above_hull_meV_per_atom": 71, "band_gap_eV": 0.07, "band_gap_with_spin_orbit_eV": 0.12, "magnetic_order": "none"}, "run_times": {"this_property": ["HSE06 single point with band energies, 2 runs (12 atoms, 108 k-points): 20 s (bands at 3 k-points) and 24 s (bands at 4 k-points) on 16 vCPUs (AMD EPYC).", "HSE06+SOC single point (12 atoms, 108 k-points): 99 s on 16 vCPUs (AMD EPYC).", "Together these used 38 vCPU-minutes."]}}